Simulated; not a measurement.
{"formula": "Rb3AgGe4", "space_group": "Pmmn", "property": "relaxed structure and formation energy", "method": {"name": "r²SCAN", "program": "dft", "known_error": "On alloys and other crystals with few anions or none in our tests, it missed measured formation enthalpies by 0.05 eV per atom and volumes by 1.5% on average. Its competing phases and elements may have used any of our builds. Put on one zero, their energies agreed within 0.13 meV per atom in nine of ten, but about one magnetic run in fifty ended in another state."}, "notes": ["A learned potential took the relaxation's first steps, and DFT finished it. No distortion of lower symmetry was looked for, except any that an order of spins or orbitals brings, so the crystal may be unstable against one.", "The hull is built from a list of measured and predicted phases of these elements, in the same method. Most of those were relaxed by a learned potential and then loosely by DFT, which in a few left the potential's cell as it was.", "In our tests the cohesive energies of 22 transition metals missed by 0.4 eV per atom on average, and a compound carries its elements' errors in proportion.", "A label such as Rb1 counts that element's sites, in the structure's order.", "The formation energy is relative to bcc Rb, fcc Ag and diamond Ge.", "Our list of phases has no other structure of this formula, so none was compared.", "In an intermetallic compound, boride, carbide or silicide of a transition metal, the gap in r²SCAN can be too wide as well as too narrow."], "structure": {"origin_choice": 2, "cell": {"a": 6.931, "b": 12.423, "c": 6.231}, "sites": [["Rb", "2a", 0.25, 0.25, 0.0726], ["Rb", "4e", 0.25, 0.0153, 0.6658], ["Ag", "2b", 0.25, 0.75, 0.8081], ["Ge", "4e", 0.25, 0.6402, 0.1732], ["Ge", "4f", 0.555, 0.25, 0.5611]], "relaxed_in": "r²SCAN", "before_relaxation": {"source": "a calculated one from the Alexandria database", "space_group": "Pmmn", "origin_choice": 2, "cell": {"a": 6.934, "b": 12.619, "c": 6.302}, "sites": [["Rb", "2a", 0.25, 0.25, 0.0755], ["Rb", "4e", 0.25, 0.0144, 0.6679], ["Ag", "2b", 0.25, 0.75, 0.8071], ["Ge", "4e", 0.25, 0.6402, 0.1733], ["Ge", "4f", 0.5507, 0.25, 0.5621]]}}, "values": {"formation_energy_eV_per_atom": -0.241, "energy_above_hull_meV_per_atom": 0, "cohesive_energy_eV_per_atom": 2.82, "band_gap_eV": 1.14, "gap_is_direct": false, "least_direct_gap_eV": 1.58, "density_g_per_cm3": 4.05, "volume_Å3_per_atom": 33.53, "magnetic_order": "none", "dimensions_of_bonding": 3, "is_polar": false, "nearest_neighbours_Å": {"Ge–Ge": 2.54, "Ag–Ge": 2.65, "Rb–Ag": 3.41}, "neighbours": {"Rb1": "2 Ag at 3.54 Å, 8 Ge (2 at 3.71, 2 at 3.82 and 4 at 4.03 Å) and 2 Rb at 3.86 Å", "Rb2": "1 Ag at 3.41 Å, 8 Ge at 3.63 to 3.93 Å and 3 Rb (1 at 3.86 and 2 at 4.05 Å)", "Ag": "4 Ge (2 at 2.65 and 2 at 2.67 Å) and 4 Rb (2 at 3.41 and 2 at 3.54 Å)", "Ge1": "3 Ge (2 at 2.54 and 1 at 2.73 Å), 1 Ag at 2.65 Å and 6 Rb at 3.63 to 4.03 Å", "Ge2": "3 Ge (2 at 2.54 and 1 at 2.70 Å), 1 Ag at 2.67 Å and 6 Rb at 3.66 to 3.83 Å"}, "lowest_mixture_of_other_formulas": [{"formula": "RbGe", "space_group": "P-43n", "share_of_atoms": 0.55, "formation_energy_eV_per_atom": -0.277, "structure_is_from": "the Materials Project"}, {"formula": "Rb4Ge9", "space_group": "I4mm", "share_of_atoms": 0.325, "formation_energy_eV_per_atom": -0.18, "structure_is_from": "our own calculations"}, {"formula": "Ag", "share_of_atoms": 0.125}], "energy_above_that_mixture_meV_per_atom": -30}, "notes_on_the_results": {"notes": ["The relaxed crystal is itself among the listed phases, one built by analogy with a form of Rb₃AuGe₄.", "No moments survive from a start with parallel spins.", "The band gap is indirect, from the zone-boundary point k = (0.5, 0.5, 0.5) to the zone-boundary point k = (0.5, 0.5, 0). The least direct gap lies at a point near k = (0.39, 0.45, 0). Here k is in the reciprocal axes of the conventional cell."]}, "run_times": {"relaxation_and_ground_state": ["The learned potential PET-MAD, first guess at the structure, which DFT may not use (16 atoms): 12 s on 4 vCPUs (AMD EPYC).", "r²SCAN single point, 2 runs (16 atoms): 30 s (72 k-points) and 36 s (18 k-points, spin-polarised) on 4 vCPUs (Intel Xeon).", "r²SCAN relaxation (16 atoms, 18 k-points, 5 steps): 20 s on 4 vCPUs (Intel Xeon).", "r²SCAN single point with band energies, 3 runs (16 atoms, 18 k-points): from 13 s (bands at 26 k-points) to 38 s (bands at 24 k-points) on 16 vCPUs (Intel Xeon), summing to 70 s.", "Together these used 25 vCPU-minutes."]}}